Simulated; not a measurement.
{"formula": "Lu5Si3O", "space_group": "I4/mcm", "property": "phonon-limited electrical resistivity", "method": {"name": "An attempt at harmonic phonons and their coupling to each spin's electrons by linear response in PBEsol, without spin–orbit coupling", "program": "dft", "known_error": "It leaves out magnons and disorder of the spins, and in our tests it gave 0.24 to 0.79 times the measured resistivities of seven magnets that are ordered at 300 K, and Fe's current a polarisation of 21%, against 77% measured in a film (arXiv:2412.20531)."}, "notes": ["It's in PBEsol since we don't run r²SCAN's linear response on magnets."], "caution": "The crystal's structure or ground state is in some doubt; see the notes after the results.", "values": {"resistivity_300K_microohm_cm": null}, "structure": {"cell": {"a": 7.497, "c": 13.017}, "sites": [["Lu", "4c", 0, 0, 0], ["Lu", "16l", 0.1559, 0.6559, 0.1441], ["Si", "4a", 0, 0, 0.25], ["Si", "8h", 0.3602, 0.8602, 0], ["O", "4b", 0, 0.5, 0.25]], "relaxed_in": "r²SCAN", "starting_structure": "a guess, made by putting other elements into a known structure and scaling its cell"}, "ground_state": {"method": "r²SCAN", "program": "dft", "energy_above_hull_meV_per_atom": 34, "magnetic_order": "ferromagnetic"}, "notes_on_the_results": {"notes": ["No value is given. PBEsol loses its moments, so the response would be of another state than the ground state's. Either state may be the real one.", "The remaining notes are on the crystal's structure and ground state.", "DFT often gives a metal weak moments that the real one lacks, so this one's may not be real."]}, "run_times": {"this_property": ["PBEsol single point, 2 runs (18 atoms): 24 s (245 k-points) and 28 s (3×3×3 k-mesh, spin-polarised) on 4 vCPUs (Intel Xeon).", "PBEsol single point (18 atoms, 245 k-points, spin-polarised): 23 s on 16 vCPUs (Intel Xeon).", "PBEsol relaxation, 2 runs (18 atoms, 5 steps): 13 s (245 k-points) and 20 s (5×5×5 k-mesh, spin-polarised) on 16 vCPUs (Intel Xeon).", "Together these used 18 vCPU-minutes."]}}